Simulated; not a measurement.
{"formula": "Sr2BiH", "space_group": "P4/nmm", "property": "spin–orbit splittings at the band edges", "method": {"name": "r²SCAN with spin–orbit coupling", "program": "dft", "known_error": "In our tests on 11 semiconductors with no atom heavier than tellurium, r²SCAN's split-off energies were typically 5% under the measured ones (in Carrier and Wei, arXiv:cond-mat/0403409), while its gaps are usually too narrow, and its spin splittings have had only one test against measurement (Sakano et al., arXiv:1205.3005)."}, "notes": ["The bands, and so the gap, were made self-consistent with spin–orbit coupling, with no atom moved.", "The crystal has an inversion, which with time reversal keeps every level twofold, so no band's spins are split.", "Coordinates of k are in the reciprocal axes of the conventional cell.", "The remaining notes are on the crystal's structure and ground state.", "Without spin–orbit coupling, the gap in r²SCAN+rVV10 of a compound of Pb, Bi or Po can be far wider than the real one, as it is in PbTe and Bi₂Te₃.", "With spin–orbit coupling a gap in r²SCAN+rVV10 is usually too narrow, so it needn't be nearer the real one than the gap without."], "structure": {"origin_choice": 2, "cell": {"a": 4.901, "c": 9.252}, "sites": [["Sr", "2a", 0.75, 0.25, 0], ["Sr", "2c", 0.25, 0.25, 0.3528], ["Bi", "2c", 0.25, 0.25, 0.7233], ["H", "2c", 0.25, 0.25, 0.0848]], "relaxed_in": "r²SCAN+rVV10", "starting_structure": "a calculated one, made by putting other elements into a structure from the Materials Project or the Crystallography Open Database and relaxing it with the learned potential PET-OMat"}, "values": {"r²SCAN_gap_without_the_coupling_eV": 1.12, "r²SCAN_gap_with_the_coupling_eV": 0.64, "valence_top_at": "Z", "conduction_bottom_at": "near k = (0.5, 0.49, 0)", "valence_spin_splitting_meV": 0, "valence_spin_splitting_coefficient_α_eV_Å": 0, "conduction_spin_splitting_meV": 0, "conduction_spin_splitting_coefficient_α_eV_Å": 0}, "ground_state": {"method": "r²SCAN+rVV10", "program": "dft", "energy_above_hull_meV_per_atom": 0, "magnetic_order": "none"}, "notes_on_the_results": {"notes": ["Without the coupling, neither edge is a threefold level that lies clear of the other bands, so no split-off energy is given."]}, "run_times": {"this_property": ["r²SCAN single point, 2 runs (8 atoms): 4 s (75 k-points) and 10 s (192 k-points) on 4 vCPUs (Intel Xeon).", "r²SCAN single point with band energies, 3 runs (8 atoms, 75 k-points): from 6 s (bands at 15 k-points) to 11 s (bands at 46 k-points) on 4 vCPUs (Intel Xeon), summing to 23 s.", "r²SCAN+SOC single point with band energies (8 atoms, 75 k-points, with a search for the band edges over many further k-points): 6 s on 16 vCPUs (AMD EPYC).", "Together these used 4.1 vCPU-minutes."]}}